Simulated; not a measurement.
{"title": "Dissociative adsorption, on bare TiN(100): HfCl₄ dissociates at its bond to Cl", "sort": "dissociative adsorption", "process": "Steps of this sort occur in chemical vapour and atomic layer deposition. These molecules and this surface are one of many combinations that were calculated for comparison, and need not be a working process.", "equation": "HfCl₄ → HfCl₃* + Cl*", "notation": "A star marks what is bound to the surface.", "surface": "bare TiN(100)", "molecules": ["HfCl₄, hafnium tetrachloride"], "series": [{"series": "on several surfaces: HfCl₄ dissociates at its bond to Cl", "what_changes": "the surface", "here": "bare TiN(100)"}, {"series": "on bare TiN(100): MCl₄ dissociates at its bond to Cl", "what_changes": "the central atom M", "here": "Hf"}, {"series": "on bare TiN(100): HfL₄ dissociates at its bond to L", "what_changes": "the ligand L", "here": "Cl"}, {"series": "on bare TiN(100): HfCl₄ loses one Cl after another, the first as it arrives from the gas", "what_changes": "the number of ligands already lost", "here": 0}], "method": {"slab": "The slab was cut from the bulk crystal, with 4 atomic layers. The lowest 2 are held at the bulk's places. The cell has r²SCAN+rVV10's own lattice constants. For this record DFT relaxed all but the 52 held atoms of the slab's 104 (Ti₅₂N₅₂), in a periodic cell of 10.77 by 10.77 Å at 90° (1.16 nm²) that is 22.5 Å high.", "dft": "Plane-wave PAW DFT in our DFT code, with a cutoff of 510 eV (around which the plane waves fade out), a 3×3 mesh of k-points centred on Γ, Gaussian smearing of 0.2 eV and a dipole correction. Each gas is one molecule in a box, at the same cutoff. Structures were converged on r²SCAN+rVV10's own forces, to 0.03 eV/Å unless a doubt says otherwise, by our optimiser, in which a learned potential only chooses the next point. Each energy is then a single point with a search for lower electronic states, magnetic ones included. The values in rev-vdW-DF2 and RPBE are such single points on r²SCAN+rVV10's structures, and not those methods' own minima or saddles. RPBE has no dispersion term, so can put a state that dispersion binds, as it does a large adsorbed molecule, far too high.", "search": "Paths were searched with the potential PET-MAD (PET-MAD-S 1.6, learned from r²SCAN without spin), with D3(BJ) added. From 8 choices of reacting atoms it relaxed 265 poses with the bonds half made, tried to climb from 34 of them to saddles, and drove the bonds from 20 other starts, and found 48 paths, repeats included. The choices were of these sorts: with the molecule's Hf brought to an N atom bonded to five Ti, and its Cl to a Ti atom bonded to five N; over one Ti atom; with the molecule's Hf brought to a Ti atom bonded to five N, and its Cl to a Ti atom bonded to five N; with only the ligand brought to a Ti atom bonded to five N. A second learned potential made 151 further searches for saddles and relaxed 200 poses of the adsorbed gas. The path that is given began as the second potential's proposal. 10 of the lowest paths were then tried in DFT. The record gives one that runs downhill from the gas if there is one, and otherwise the lowest, preferring those without side reactions. Each saddle has a negative curvature in DFT, and was followed down on both sides. A lower path, or another reaction altogether, may exist. Any barrier between the gas and the path's start wasn't searched for in DFT.", "zero_point_terms": "They are harmonic, from the vibrations of 15 atoms at and around the reacting bonds, with all the others held. Each is for r²SCAN+rVV10's own states, and needn't suit a method whose value is between others.", "warnings": "The optimiser's points go through the program's interface for dynamics, which can warn of a trajectory's energy whenever the search jumps to an unrelated structure. A real change of electronic state at a given structure shows against its single point, and is then listed as a doubt."}, "known_errors": ["This sort of step missed our check against measurements. Against 10 barriers from the gas to the dissociation of H₂, CH₄ and NH₃ on elemental metals, derived from experiments, r²SCAN+rVV10 was off by 0.34 eV on average (55% of their mean size), and too low in 9. Of 24 differences over 0.3 eV between those cases, r²SCAN+rVV10 had the right sign in 24, and was off by 0.26 eV (35%) on average. Most of the references are for a rigid face, where ours relaxes. That of H₂ on Ru is on the way in from the gas, where ours is a later saddle. No precursor was checked.", "In 97 random steps of this kind, searched with one potential, a second search with twice the tries found a path more than 0.1 eV lower, or one with no barrier, in 16, where barriers averaged 0.9 eV. Three slower ones hadn't ended, and neither search can find a mechanism that wasn't among its routes.", "On our structures, mostly of non-metals, VASP's single points repeated 133 of r²SCAN+rVV10's barriers to 0.008 eV on average (1% of their mean size), and 159 reaction energies to 0.012 eV (1%). A finer k-mesh moved such values by under 0.01 eV on average (under 1%), and by 0.17 eV at most.", "Reactions weren't tested so.", "Energies are electronic ones, extrapolated to no smearing, with no zero-point, thermal or entropy terms and no spin–orbit coupling. They hold for this slab and coverage, and the slab's size wasn't varied for this case."], "doubts": ["Some of these results are doubtful; see the notes after them."], "reacting_bonds": {"site_and_mechanism": "with the molecule's Hf brought to an N atom bonded to five Ti, and its Cl to a Ti atom bonded to five N", "bonds_to_break": ["Hf105–Cl106"], "pairs_that_the_search_drew_together": ["Hf105–N100", "Cl106–Ti90"]}, "outcome": "One saddle was found on the path.", "values": [{"quantity": "barrier", "definition": "The energy of the saddle less that of the path's start.", "eV": {"r²SCAN+rVV10": 1.63, "rev-vdW-DF2": 1.52, "RPBE": 1.42}, "agreement": "The slab's 2 methods with dispersion span 0.11 eV, or 7% of r²SCAN+rVV10's value.", "zero_point_term_to_add_eV": {"r²SCAN+rVV10": -0.02}}, {"quantity": "saddle's energy from the gas", "definition": "The energy of the saddle less that of the reactants apart. It's negative where the saddle lies below the gas's level.", "eV": {"r²SCAN+rVV10": -2.05, "rev-vdW-DF2": -1.68, "RPBE": 0.06}, "agreement": "The slab's 2 methods with dispersion agree on the sign, and span 0.37 eV, or 18% of r²SCAN+rVV10's value. RPBE, without dispersion, has the opposite sign to r²SCAN+rVV10.", "zero_point_term_to_add_eV": {"r²SCAN+rVV10": 0.02}}, {"quantity": "reverse barrier", "definition": "The energy of the saddle less that of the path's end.", "eV": {"r²SCAN+rVV10": 0.09, "rev-vdW-DF2": 0.09, "RPBE": 0.15}, "agreement": "The slab's 2 methods with dispersion span 0.00 eV.", "zero_point_term_to_add_eV": {"r²SCAN+rVV10": 0.0}}, {"quantity": "adsorption energy", "definition": "The energy of the path's start less that of the reactants apart. It's negative where the gas binds, before it reacts. Only places near the reacting sites were searched.", "eV": {"r²SCAN+rVV10": -3.68, "rev-vdW-DF2": -3.2, "RPBE": -1.36}, "agreement": "The slab's 2 methods with dispersion agree on the sign, and span 0.48 eV, or 13% of r²SCAN+rVV10's value. RPBE, without dispersion, has the same sign as r²SCAN+rVV10.", "zero_point_term_to_add_eV": {"r²SCAN+rVV10": 0.04}}, {"quantity": "reaction energy", "definition": "The energy of the path's end less that of the reactants apart. It's negative where the step releases energy. The product is the minimum in which this path ends, and may not be the lowest.", "eV": {"r²SCAN+rVV10": -2.15, "rev-vdW-DF2": -1.76, "RPBE": -0.08}, "agreement": "The slab's 2 methods with dispersion agree on the sign, and span 0.39 eV, or 18% of r²SCAN+rVV10's value. RPBE, without dispersion, has the same sign as r²SCAN+rVV10.", "zero_point_term_to_add_eV": {"r²SCAN+rVV10": 0.02}}], "rate_constants": {"about": "log₁₀ of rates in s⁻¹ over one saddle at one site, by harmonic transition-state theory. Each takes its method's energies, and r²SCAN+rVV10's quantum vibrations of the atoms that the zero-point terms cover, with those under 50 cm⁻¹ raised to that. The spread is that of the methods with dispersion. It isn't the whole error, since tunnelling, other paths, anharmonic motion and the other atoms' entropy are left out. None is given where a barrier is too low for the theory, or from a molecule that the method binds by under 3kT. They haven't been checked against measurements, and aren't rates of growth or etching.", "tables": [{"of": "From the path's start over the saddle. The molecule can desorb instead, so this doesn't rank gases by how readily they react.", "rates": [{"celsius": 100, "log10_per_second": {"r²SCAN+rVV10": -8.6, "rev-vdW-DF2": -7.1, "RPBE": -5.8}, "spread_in_decades": 1.5}, {"celsius": 200, "log10_per_second": {"r²SCAN+rVV10": -3.9, "rev-vdW-DF2": -2.8, "RPBE": -1.8}, "spread_in_decades": 1.1}, {"celsius": 300, "log10_per_second": {"r²SCAN+rVV10": -0.9, "rev-vdW-DF2": 0.0, "RPBE": 0.9}, "spread_in_decades": 0.9}, {"celsius": 400, "log10_per_second": {"r²SCAN+rVV10": 1.2, "rev-vdW-DF2": 2.0, "RPBE": 2.8}, "spread_in_decades": 0.8}]}, {"of": "Backwards from the path's end over the saddle.", "rates": [{"celsius": 100, "log10_per_second": {"r²SCAN+rVV10": 10.8, "rev-vdW-DF2": 10.9, "RPBE": 10.1}, "spread_in_decades": 0.1}, {"celsius": 200, "log10_per_second": {"r²SCAN+rVV10": 11.1, "rev-vdW-DF2": 11.1, "RPBE": 10.5}, "spread_in_decades": 0.0}, {"celsius": 300, "log10_per_second": {"r²SCAN+rVV10": 11.2, "rev-vdW-DF2": 11.3, "RPBE": 10.8}, "spread_in_decades": 0.1}, {"celsius": 400, "log10_per_second": {"r²SCAN+rVV10": 11.4, "rev-vdW-DF2": 11.4, "RPBE": 11.0}, "spread_in_decades": 0.0}]}]}, "notes": ["A separate search over sites and conformers found no product of this equation alone that lies more than 0.05 eV below this path's.", "rev-vdW-DF2's values are less sure, since the program warned of the saddle and the path's end (density in vacuum).", "RPBE's values are less sure, since the program warned of the path's start, the saddle and the path's end (density in vacuum)."], "states": {"about": "All of these are r²SCAN+rVV10's, unless a key names another method. An atom's number is its place in the cell, and a bonded neighbour is any atom within about 1.3 times the sum of the covalent radii, which at a saddle can be a mere contact. Energies count from the surface before the step, with any arriving gas far away. An imaginary wavenumber is from DFT's curvature along a direction that the optimiser's model gave, so its size is a lower limit. Where a molecule has no bound empty level, its LUMO is a state of its box. A d band's centre is taken from 10 eV below the Fermi level to 5 eV above. The dipole is the whole cell's, and is positive where its positive end is on top.", "in_order": [{"state": "the surface before the step", "is": "a minimum", "bonded_neighbours_Å": {"Ti90": "N77 2.00, N99 2.12, N100 2.12, N98 2.12, N103 2.12", "N100": "Ti87 2.12, Ti88 2.12, Ti91 2.12, Ti90 2.12, Ti65 2.16"}, "bader_charges_e": {"Ti90": 1.84, "N100": -1.78}, "work_function_eV": 2.79, "d_band_centres_from_the_fermi_level_eV": {"Ti90": 0.6}, "dipole_e_Å": -0.14}, {"state": "the arriving gas", "is": "a molecule of HfCl₄", "lengths_Å": {"Hf105–Cl106": 2.3}, "bonded_neighbours_Å": {"Hf105": "Cl109 2.30, Cl106 2.30, Cl108 2.30, Cl107 2.30", "Cl106": "Hf105 2.30"}, "bader_charges_e": {"Hf105": 2.39, "Cl106": -0.6}, "homo_lumo_gap_eV": {"r²SCAN+rVV10": 5.88}}, {"state": "the path's start", "is": "a minimum", "energy_eV": -3.68, "lengths_Å": {"Hf105–Cl106": 2.45, "Hf105–N100": 2.02, "Cl106–Ti90": 2.61}, "bonded_neighbours_Å": {"Ti90": "N98 2.04, N77 2.09, N99 2.13, N103 2.14, N100 2.23, Cl106 2.61", "N100": "Hf105 2.02, Ti65 2.10, Ti90 2.23, Ti88 2.23, Ti91 2.23, Ti87 2.23", "Hf105": "N100 2.02, Cl109 2.45, Cl106 2.45, Cl107 2.45, Cl108 2.45", "Cl106": "Hf105 2.45, Ti90 2.61"}, "bader_charges_e": {"Ti90": 1.82, "N100": -1.9, "Hf105": 2.21, "Cl106": -0.7, "sum over the atoms from the gas": -0.6}, "work_function_eV": 3.67, "dipole_e_Å": -0.74, "other_bonds_since_the_reactants": "Ti87–Cl108, Ti88–Cl109 and Ti91–Cl107 formed"}, {"state": "the saddle", "is": "a saddle", "energy_eV": -2.05, "lengths_Å": {"Hf105–Cl106": 3.96, "Hf105–N100": 2.01, "Cl106–Ti90": 3.15}, "imaginary_wavenumber_per_cm": 74, "bonded_neighbours_Å": {"Ti90": "N98 2.02, N77 2.04, N99 2.11, N103 2.16, N100 2.25", "N100": "Hf105 2.01, Ti65 2.09, Ti88 2.22, Ti87 2.22, Ti91 2.23, Ti90 2.25", "Hf105": "N100 2.01, Cl109 2.38, Cl108 2.39, Cl107 2.40", "Cl106": "Ti85 2.49"}, "bader_charges_e": {"Ti90": 1.76, "N100": -1.92, "Hf105": 2.11, "Cl106": -0.73, "sum over the atoms from the gas": -0.67}, "work_function_eV": 3.76, "dipole_e_Å": -0.79, "other_bonds_since_the_reactants": "Ti85–Cl106, Ti87–Cl108, Ti88–Cl109 and Ti91–Cl107 formed"}, {"state": "the path's end", "is": "a minimum", "energy_eV": -2.15, "lengths_Å": {"Hf105–Cl106": 4.87, "Hf105–N100": 2.02, "Cl106–Ti90": 3.83}, "bonded_neighbours_Å": {"Ti90": "N77 2.00, N98 2.02, N99 2.11, N103 2.14, N100 2.24", "N100": "Hf105 2.02, Ti65 2.10, Ti88 2.22, Ti87 2.22, Ti91 2.23, Ti90 2.24", "Hf105": "N100 2.02, Cl109 2.36, Cl108 2.38, Cl107 2.39", "Cl106": "Ti85 2.35"}, "bader_charges_e": {"Ti90": 1.78, "N100": -1.92, "Hf105": 2.1, "Cl106": -0.7, "sum over the atoms from the gas": -0.63}, "work_function_eV": 3.77, "dipole_e_Å": -0.8, "other_bonds_since_the_reactants": "Ti85–Cl106, Ti87–Cl108, Ti88–Cl109 and Ti91–Cl107 formed"}]}, "structures": {"about": "Positions in Å of the reacting groups and the atoms that hold them, with the vacuum along +z. The slab is periodic in its plane, so two bonded atoms may be printed a cell apart. The minima and saddles are r²SCAN+rVV10's.", "the path's start": "Ti65 5.39 5.39 10.45; N77 5.79 3.32 10.26; Ti85 4.13 0.81 12.23; Ti87 3.21 4.96 12.35; Ti88 4.96 7.56 12.35; Ti90 5.81 3.21 12.35; Ti91 7.56 5.81 12.35; N98 6.22 1.21 12.35; N99 3.71 2.88 12.35; N100 5.38 5.39 12.55; N103 7.89 3.71 12.35; Hf105 5.38 5.38 14.56; Cl106 5.86 3.01 14.95; Cl107 7.76 5.86 14.95; Cl108 3.01 4.91 14.95; Cl109 4.91 7.76 14.94", "the saddle": "Ti65 5.37 5.39 10.44; N77 5.79 3.32 10.26; Ti85 4.14 0.82 12.40; Ti87 3.20 4.95 12.33; Ti88 4.96 7.55 12.34; Ti90 5.79 3.18 12.29; Ti91 7.56 5.78 12.33; N98 6.26 1.22 12.27; N99 3.70 2.91 12.27; N100 5.38 5.38 12.52; N103 7.88 3.69 12.35; Hf105 5.30 5.43 14.53; Cl106 4.67 1.53 14.73; Cl107 7.63 5.37 15.10; Cl108 3.06 4.74 14.99; Cl109 4.94 7.75 14.94", "the path's end": "Ti65 5.38 5.40 10.42; N77 5.79 3.32 10.25; Ti85 4.12 0.80 12.46; Ti87 3.21 4.94 12.32; Ti88 4.96 7.56 12.32; Ti90 5.81 3.21 12.25; Ti91 7.56 5.79 12.32; N98 6.24 1.24 12.33; N99 3.72 2.89 12.31; N100 5.38 5.39 12.52; N103 7.88 3.70 12.35; Hf105 5.32 5.60 14.53; Cl106 4.18 0.87 14.81; Cl107 7.63 5.40 15.10; Cl108 3.21 4.62 15.04; Cl109 4.90 7.89 14.94"}, "notes_on_the_results": {"doubts": ["The program warned of the electronic state or energy of the saddle (density in vacuum).", "The program warned of the electronic state or energy of the path's end (density in vacuum)."]}, "run_times": ["search for the step's paths with the learned potential PET-MAD and D3(BJ) (109 atoms): 3,404 s on 16 vCPUs (AMD EPYC).", "first guesses at the step's saddles with the learned potential PET-MAD and D3(BJ) (109 atoms): 249 s on 16 vCPUs (AMD EPYC).", "searches for saddles and their ends with a learned potential, and not DFT, 3 runs (109 atoms): 12 to 205 s each on one shared H100.", "turning groups about their bonds, with no energies: 3 s on 4 vCPUs (AMD EPYC).", "relaxations with a learned potential, and not DFT, 2 runs (109 atoms): 31 to 39 s each on one shared H100.", "checks of the proposed structures with the learned potential PET-MAD and D3(BJ), 2 runs (109 atoms): 16 to 83 s each on 8 vCPUs (Intel Xeon).", "r²SCAN+rVV10 relaxation in our DFT code, with the learned potential PET-MAD choosing the steps, 6 runs (104 to 109 atoms): 153 to 424 s each on 16 vCPUs (AMD EPYC).", "r²SCAN+rVV10 single point in our DFT code, with a search for lower electronic states, 9 runs (104 to 109 atoms): 573 to 1,400 s each on 16 vCPUs (AMD EPYC).", "r²SCAN+rVV10 relaxation of a molecule in our DFT code, with the learned potential PET-MAD choosing the steps (5 atoms): 16 s on 8 vCPUs (AMD EPYC).", "r²SCAN+rVV10 single point of a molecule in our DFT code, with a search for lower electronic states (5 atoms): 28 s on 8 vCPUs (AMD EPYC).", "r²SCAN+rVV10 search for saddles and their ends in our DFT code, with the learned potential PET-MAD choosing the steps (109 atoms): 4,886 s on 16 vCPUs (AMD EPYC).", "search for the lowest product with the learned potential PET-MAD and D3(BJ) (109 atoms): 290 s on 16 vCPUs (Intel Xeon).", "rev-vdW-DF2 single point of a molecule in our DFT code, with a search for lower electronic states (5 atoms): 20 s on 8 vCPUs (AMD EPYC).", "RPBE single point of a molecule in our DFT code, with a search for lower electronic states (5 atoms): 10 s on 8 vCPUs (AMD EPYC).", "rev-vdW-DF2 single point in our DFT code, with a search for lower electronic states (104 atoms): 488 s on 16 vCPUs (AMD EPYC).", "RPBE single point in our DFT code, with a search for lower electronic states (104 atoms): 362 s on 16 vCPUs (AMD EPYC).", "rev-vdW-DF2 single points on 3 structures in our DFT code, with a search for lower electronic states (109 atoms): 1,229 s on 16 vCPUs (AMD EPYC).", "RPBE single points on 3 structures in our DFT code, with a search for lower electronic states (109 atoms): 1,253 s on 16 vCPUs (AMD EPYC).", "r²SCAN+rVV10 force constants by finite differences in our DFT code, 4 runs (104 to 109 atoms): 1,981 to 4,413 s each on 16 vCPUs (AMD EPYC).", "r²SCAN+rVV10 force constants by finite differences in our DFT code (5 atoms): 83 s on 8 vCPUs (AMD EPYC)."]}